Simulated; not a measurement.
{"formula": "Cs6Cr2O7", "space_group": "P2_1/c", "property": "band gap and magnetic moments under pressure", "method": {"name": "r²SCAN+U (U = 1 eV on Cr), from cells of slightly less and more volume with the shape and atoms relaxed, at 0 K", "program": "dft", "known_error": "In our tests of r²SCAN on nine mostly stiff crystals without moments, the gap's dE/d ln V was on average 1.0 eV from the measured one and its dE/dP 7 meV per GPa, though a soft crystal's error per GPa can be many times that, and those tests say nothing of a magnet's slopes."}, "notes": ["The remaining notes are on the crystal's structure and ground state.", "In our tests on oxides, the gap in r²SCAN with a U missed measured ones by 0.5 eV on average, and was about as often too wide as too narrow.", "r²SCAN+U can choose the wrong magnetic order, or give one to a crystal that really has none."], "caution": "Some of these results are doubtful; see the notes after them.", "values": {"gap_slope_with_pressure_meV_per_GPa": -1.5, "gap_slope_with_log_volume_eV": 0.05, "least_direct_gap_slope_with_log_volume_eV": 0.05, "log_moment_slope_with_log_volume": 0.1, "hydrostatic_bulk_modulus_GPa": 33.3}, "structure": {"cell": {"a": 7.238, "b": 9.807, "c": 12.167, "beta": 125.62}, "sites": [["Cs", "4e", 0.0993, 0.215, 0.2204], ["Cs", "4e", 0.2967, 0.5263, 0.0494], ["Cs", "4e", 0.4595, 0.145, 0.0846], ["Cr", "4e", 0.1719, 0.6331, 0.6274], ["O", "2a", 0, 0, 0], ["O", "4e", 0.0012, 0.7189, 0.0687], ["O", "4e", 0.2313, 0.5828, 0.7835], ["O", "4e", 0.4228, 0.6598, 0.6386]], "relaxed_in": "r²SCAN+U (U = 1 eV on Cr)", "starting_structure": "a calculated one from the Materials Project"}, "ground_state": {"method": "r²SCAN+U", "program": "dft", "energy_above_hull_meV_per_atom": 0, "band_gap_eV": 2.0, "magnetic_order": "antiferromagnetic"}, "notes_on_the_results": {"notes": ["With 2% less and more volume (steps of 0.02 in ln V), and the shape and atoms relaxed, in the same magnetic order, the pressure changes by +0.71 and −0.62 GPa, which is a bulk modulus of 33.3 GPa. Each 1% of volume changes a by 0.44%, b by 0.19% and c by 0.43%, and the angles too.", "The r²SCAN+U gap changes by −1 meV when squeezed and by +1 meV when stretched, so dE/d ln V is 0.05 eV and dE/dP is −1.5 meV per GPa.", "The gap stays direct, so the least direct gap has nearly the same slope.", "The integral of the spin density's size, which is 0.28 μB per atom, changes by −0.20% when squeezed and by +0.18% when stretched, so d ln m/d ln V is 0.10.", "A slope of under 1 eV in the volume is within the method's error, so even its sign is unsure."]}, "run_times": {"this_property": ["r²SCAN+U relaxation in a fixed cell, 7 runs (30 atoms, 54 k-points, spin-polarised): from 80 s (2 steps) to 2.9 min (5 steps) on 16 vCPUs (AMD EPYC), summing to 14 min.", "r²SCAN+U single point with band energies, 3 runs (30 atoms, 54 k-points, spin-polarised): from 78 s (bands at 22 k-points) to 2.3 min (bands at 57 k-points) on 16 vCPUs (AMD EPYC), summing to 5.5 min.", "Together these used 5.3 vCPU-hours."]}}